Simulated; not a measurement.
{"formula": "CdSb2F12", "space_group": "P-1", "property": "orbital make-up of the electronic states", "method": {"name": "r²SCAN+rVV10, with Löwdin's projections of the states", "program": "our DFT code", "known_error": "In our tests on 61 crystals, our DFT code and VASP agreed within 0.05 eV on a centre and 1 point on a share nine times in ten, but another choice of orbitals often changes a share by 10 to 60% of itself, and typically moves a centre by 0.1 eV, or by 0.3 for an early metal's d and 0.7 for a metal's p."}, "notes": ["Our DFT code projects the states on free atoms' orbitals, made orthogonal by Löwdin's method, and our own script averages over energy, so counts and shares are approximate.", "A shell's centre is the mean energy of the middle 80% of its filled states, over all its element's atoms, and its marks are the means around their 10% and 90% points. Its count includes its share of the bonds, so a formally empty shell has one too.", "What a shell has below the lowest energy that is counted, as in the 2s bands of N, O and F, is left out, so its count can be short.", "In our tests against measurement (in arXiv:1505.05245 and arXiv:2007.11150), r²SCAN put the d states of Zn and Cd 1.6 to 3.2 eV too high.", "Energies are from the valence-band top, and states are counted down to −12 eV, or −17 for Cd 4d and Sb 5s. A shell may have gaps between its marks, so its centre is a mean and needn't be a level. Weight in a distant band can pull a mark far out, and the centre too.", "The shares of the highest filled and the lowest empty state are means over any states that are degenerate with them. Those within 0.3 eV can differ, since a flatter band nearby can outweigh that state.", "These states are calculated without spin–orbit coupling, which would split Sb 5p.", "The remaining notes are on the crystal's structure and ground state.", "The gap of a halide in r²SCAN+rVV10 is typically 25 to 35% too narrow, by our tests."], "caution": "Some of these results are doubtful; see the notes after them.", "values": {"filled_shells": {"Cd 4d": {"electrons_per_atom": 10.0, "centre_eV": -4.4, "lower_mark_eV": -5.2, "upper_mark_eV": -1.9}, "Sb 5s": {"electrons_per_atom": 0.6, "centre_eV": -6.8, "lower_mark_eV": -7.0, "upper_mark_eV": -5.1}, "Sb 5p": {"electrons_per_atom": 0.8, "centre_eV": -3.36, "lower_mark_eV": -4.5, "upper_mark_eV": -1.6}, "F 2p": {"electrons_per_atom": 5.6, "centre_eV": -1.45, "lower_mark_eV": -4.2, "upper_mark_eV": -0.2}}, "shares_within_0.3_eV_of_the_valence_band_top_percent": {"F 2p": 98, "Cd 4d": 1, "the rest": 1}, "shares_within_0.3_eV_of_the_conduction_band_bottom_percent": {"Sb 5s": 33, "F 2p": 23, "Sb 5p": 1, "the rest": 43}, "shares_of_the_highest_filled_state_percent": {"F 2p": 97, "Cd 4d": 2}, "shares_of_the_lowest_empty_state_percent": {"Sb 5s": 33, "F 2p": 21, "the rest": 45}}, "structure": {"cell": {"a": 5.02, "b": 5.552, "c": 8.598, "alpha": 105.06, "beta": 90.46, "gamma": 115.78}, "sites": [["Cd", "1a", 0, 0, 0], ["Sb", "2i", 0.2361, 0.4804, 0.7272], ["F", "2i", 0.1725, 0.7433, 0.2831], ["F", "2i", 0.1953, 0.7279, 0.6299], ["F", "2i", 0.2208, 0.7225, 0.9341], ["F", "2i", 0.2983, 0.2719, 0.861], ["F", "2i", 0.2939, 0.2563, 0.5434], ["F", "2i", 0.3383, 0.285, 0.2174]], "relaxed_in": "r²SCAN+rVV10", "starting_structure": "a guess, made by putting other elements into another crystal's structure, and relaxing or resizing it with learned potentials"}, "ground_state": {"method": "r²SCAN+rVV10", "program": "our DFT code", "energy_above_hull_meV_per_atom": 0, "magnetic_order": "none"}, "notes_on_the_results": {"notes": ["The rest of the states lies in shells that aren't named, such as most elements' outer s, or in no orbital, as between the atoms. At the conduction-band bottom it is so large that the named shells are a poor description. Most metals' empty p shells aren't projected on, so their neighbours' counts and shares take in part of that weight."]}, "run_times": {"this_property": ["Our DFT code, r²SCAN+rVV10 single point with density of states (15 atoms, 108 k-points, 1,092-point k-mesh for the density of states): 62 s on 16 vCPUs (Intel Xeon)."]}}